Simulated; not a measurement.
{"formula": "Cu8Fe2O5(PO4)4", "space_group": "C2", "property": "band gap", "method": {"name": "HSE06, without phonons or spin–orbit coupling", "program": "dft", "known_error": "In our tests on 44 magnetic insulators of 3d metals, HSE06 missed the measured gap, mostly an edge of absorption, by 0.7 eV on average, and was usually too wide."}, "notes": ["Whether the gap is direct is judged in the zone of the magnetic cell, which is twice as large as the crystal's primitive cell and folds its bands.", "The remaining notes are on the crystal's structure and ground state.", "r²SCAN binds monovalent Cu in oxides too weakly against divalent Cu and the metal, by about 0.1 eV for each Cu atom in our test against measurement. So it makes Cu₂O unstable against CuO and Cu, though the real one is stable.", "r²SCAN+U can choose the wrong magnetic order, or give one to a crystal that really has none."], "values": {"band_gap_eV": 2.38, "gap_type": "direct", "least_direct_gap_eV": 2.38, "sizes_of_the_largest_moments_within_atomic_spheres_μB": {"Fe": 4.04, "Cu": 0.77, "O": 0.13}}, "structure": {"cell": {"a": 15.93, "b": 5.977, "c": 9.55, "beta": 114.24}, "sites": [["Cu", "4c", 0.0309, 0, 0.8191], ["Cu", "4c", 0.1104, 0.2522, 0.4439], ["Cu", "4c", 0.1202, 0.7626, 0.4492], ["Cu", "4c", 0.127, 0.9886, 0.1303], ["Fe", "4c", 0.2466, 0.2615, 0.0002], ["P", "4c", 0.0832, 0.5185, 0.7083], ["P", "4c", 0.2287, 0.5168, 0.2775], ["O", "2a", 0, 0.0693, 0], ["O", "4c", 0.025, 0.3094, 0.6883], ["O", "4c", 0.0299, 0.7372, 0.684], ["O", "4c", 0.0996, 0.0052, 0.3056], ["O", "4c", 0.1262, 0.51, 0.5873], ["O", "4c", 0.1566, 0.5164, 0.3438], ["O", "4c", 0.1595, 0.0069, 0.9494], ["O", "4c", 0.1604, 0.5159, 0.8758], ["O", "4c", 0.1715, 0.0154, 0.5977], ["O", "4c", 0.2155, 0.309, 0.177], ["O", "4c", 0.2176, 0.7302, 0.18]], "relaxed_in": "r²SCAN+U (U = 2.5 eV on Fe)", "starting_structure": "a calculated one from the Materials Project"}, "ground_state": {"method": "r²SCAN+U", "program": "dft", "energy_above_hull_meV_per_atom": 24, "band_gap_eV": 0.93, "magnetic_order": "antiferromagnetic"}, "notes_on_the_results": {"notes": ["The remaining notes are on the crystal's structure and ground state.", "The crystal's relaxation began in space group C2/m with 35 atoms in the primitive cell, and didn't keep that symmetry."]}, "run_times": {"this_property": ["HSE06 single point with band energies (70 atoms, 9 k-points, bands at 2 k-points, spin-polarised): 2.9 min on 32 vCPUs (AMD EPYC)."]}}